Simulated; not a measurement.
{"series": "Ir on Ga's site in GaAs, at each charge, as a scatterer of heat", "what_changes": "the charge", "about": "These values are gathered from the members' own records, and the series may have further members that aren't given here. A pair of members is compared in the methods that have both. The methods disagree on it if two put it in opposite orders, each by more than any stated margin, and it's otherwise too close to tell if one is within that margin. Signs are counted likewise. A percentage is null where the mean size is within the margin. Agreement between methods doesn't show that they're right.", "quantities": [{"quantity": "the thermal resistivity that 1e20 defects per cm³ add at 300 K, in m K/kW", "methods_and_checks": ["Each value is from VASP's force constants in that method, our T-matrix for one defect, and phono3py's Boltzmann equation, with our own sum over the three lowest branches. HSE06 and PBEsol take part of their force constants from r²SCAN, so the three aren't independent. Scattering by free carriers is left out, and for dopants that give them the measured added resistivity is typically four times r²SCAN's. For other impurities r²SCAN's is typically off by a factor of 1.6, either way. Both missed our pass mark of 1.5. Defects nearly always lower the conductivity, so the tally of signs says little here."], "members": [{"member": "a charge of +1", "note": "It's rough in every method, for a reason that its own record gives.", "r²SCAN": 35.3, "HSE06": 40.3, "PBEsol": 35.9}, {"member": "a charge of 0", "note": "It's rough in r²SCAN, for a reason that its own record gives.", "r²SCAN": 40.3}]}, {"quantity": "the fall in the conductivity, as a mean over directions, at 300 K with 1e20 defects per cm³, in per cent", "methods_and_checks": ["Each value is from VASP's force constants in that method, our T-matrix for one defect, and phono3py's Boltzmann equation, with our own sum over the three lowest branches. HSE06 and PBEsol take part of their force constants from r²SCAN, so the three aren't independent. Scattering by free carriers is left out, and for dopants that give them the measured added resistivity is typically four times r²SCAN's. For other impurities r²SCAN's is typically off by a factor of 1.6, either way. Both missed our pass mark of 1.5. Defects nearly always lower the conductivity, so the tally of signs says little here."], "members": [{"member": "a charge of +1", "note": "It's rough in every method, for a reason that its own record gives.", "r²SCAN": 60.4, "HSE06": 65.4, "PBEsol": 57.0}, {"member": "a charge of 0", "note": "It's rough in r²SCAN, for a reason that its own record gives.", "r²SCAN": 63.5}]}, {"quantity": "the guest's mean stiffness against being moved alone, as a change in per cent from that of the atom that it replaces", "methods_and_checks": ["Each value is from VASP's force constants in that method, our T-matrix for one defect, and phono3py's Boltzmann equation, with our own sum over the three lowest branches. HSE06 and PBEsol take part of their force constants from r²SCAN, so the three aren't independent. Scattering by free carriers is left out, and for dopants that give them the measured added resistivity is typically four times r²SCAN's. For other impurities r²SCAN's is typically off by a factor of 1.6, either way. Both missed our pass mark of 1.5."], "members": [{"member": "a charge of +1", "note": "It's rough in every method, for a reason that its own record gives.", "r²SCAN": 65.0, "HSE06": 61.0, "PBEsol": 74.0}, {"member": "a charge of 0", "note": "It's rough in r²SCAN, for a reason that its own record gives.", "r²SCAN": 65.0}]}]}